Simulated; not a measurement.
{"formula": "MnCo", "space_group": "R-3m", "property": "electric field gradients and quadrupole couplings", "method": {"name": "r²SCAN", "program": "dft", "known_error": "In our tests on 74 crystals, none a known magnet or with a U, 83 quadrupole couplings lay typically 10% from the measured ones, but small ones can be far off, and in four salts with nearly degenerate d orbitals Fe's Mössbauer splittings were mostly 1.6 to 3 times too large."}, "notes": ["The gradients are for atoms at rest. Vzz is the tensor's principal value of largest size. A coupling is the size of eQVzz/h, for the isotope's tabulated quadrupole moment Q (Stone, IAEA, INDC(NDS)-0833, 2021).", "The gradients are those of the magnetic state, whose order, uneven filling of the orbitals or slight distortion can give a site a gradient or an asymmetry that the structure's symmetry forbids. Where it makes a site's atoms differ, the largest is given. An NQR line leaves out the hyperfine field of that order, which would split it.", "The remaining notes are on the crystal's structure and ground state.", "r²SCAN puts the magnetic metals Cr, Fe and Co too low in energy beside many of their compounds, so one that has been made can seem unstable, most of all where that element is among its competing phases.", "r²SCAN can give a metal moments that are too large, or that the real one lacks, and can choose the wrong order.", "r²SCAN's large moments on Mn made several metals' volumes over 5% too large in our tests."], "caution": "Some of these results are doubtful; see the notes after them.", "values": {"sites": {"Mn": {"Vzz_1e21_V_per_m2": 0.88, "asymmetry": 0.0, "isotope": "55Mn", "quadrupole_coupling_size_MHz": 7.04, "highest_NQR_line_MHz": 2.11}, "Co": {"Vzz_1e21_V_per_m2": -2.32, "asymmetry": 0.0, "Vzz_axis": "along c", "isotope": "59Co", "quadrupole_coupling_size_MHz": 23.6, "highest_NQR_line_MHz": 5.06}}}, "structure": {"cell": {"a": 2.701, "c": 24.039}, "sites": [["Mn", "6c", 0, 0, 0.1225], ["Co", "6c", 0, 0, 0.3731]], "relaxed_in": "r²SCAN", "starting_structure": "a calculated one from the Alexandria database"}, "ground_state": {"method": "r²SCAN", "program": "dft", "energy_above_hull_meV_per_atom": 267, "magnetic_order": "antiferromagnetic"}, "notes_on_the_results": {"notes": ["By Löwdin's projections, Co's d orbitals hold 7.74 electrons, and dxy + dx²−y² − (dxz + dyz)/2 − dz² is −0.07, with z along the axis of Vzz. These counts move charge from anions to cations, so they compare only between sites with like neighbours, and to about 0.03 electron. A positive imbalance makes Vzz more positive, but uneven p orbitals, which aren't counted, often outweigh it.", "At Mn, a coarser mesh of k-points may change the gradient by up to a quarter, or by 0.04 × 10²¹ V/m² where it is small.", "The remaining notes are on the crystal's structure and ground state.", "Another structure of this formula, one from the Materials Project in space group Pm-3m, lies 197 meV per atom below the crystal."]}, "run_times": {"this_property": ["r²SCAN single point with electric field gradients, 2 runs (8 atoms, spin-polarised): 65 s (2,700 k-points) and 71 s (4,096 k-points) on 16 vCPUs (Intel Xeon).", "r²SCAN single point (8 atoms, 841 k-points, spin-polarised): 2.9 min on 4 vCPUs (Intel Xeon).", "Together these used 48 vCPU-minutes."]}}